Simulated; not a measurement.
{"formula": "K2LiPbBr5", "space_group": "Cmc2_1", "property": "electric field gradients and quadrupole couplings", "method": {"name": "r²SCAN+rVV10", "program": "dft", "known_error": "In our tests on 74 crystals, 83 quadrupole couplings of various elements lay typically 10% from the measured ones, and within 25% four times in five, though small ones can be far off."}, "notes": ["The gradients are for atoms at rest. Vzz is the tensor's principal value of largest size. A coupling is the size of eQVzz/h, for the isotope's tabulated quadrupole moment Q (Stone, IAEA, INDC(NDS)-0833, 2021). A site's number counts its element's sites in the structure's order.", "Spin–orbit coupling is left out, which can move the gradients at and beside Pb. In our tests it moved some heavy elements' by next to nothing, and Bi's in Bi₂Se₃ by over half.", "We haven't compared a gradient at Pb with measurement, so the known error doesn't cover it.", "The remaining notes are on the crystal's structure and ground state.", "Without spin–orbit coupling, the gap in r²SCAN+rVV10 of a halide of Tl or Pb is typically about 10% too narrow.", "With spin–orbit coupling a gap in r²SCAN+rVV10 is usually too narrow, so it needn't be nearer the real one than the gap without."], "caution": "Some of these results are doubtful; see the notes after them.", "structure": {"cell": {"a": 4.42, "b": 18.663, "c": 13.579}, "sites": [["K", "4a", 0, 0.1043, 0], ["K", "4a", 0, 0.1249, 0.3528], ["Li", "4a", 0, 0.4546, 0.2566], ["Pb", "4a", 0, 0.1994, 0.6556], ["Br", "4a", 0, 0.0351, 0.6681], ["Br", "4a", 0, 0.2873, 1.0034], ["Br", "4a", 0, 0.3148, 0.3109], ["Br", "4a", 0, 0.3555, 0.6746], ["Br", "4a", 0, 0.4919, 0.9196]], "relaxed_in": "r²SCAN+rVV10", "starting_structure": "a calculated one from the Alexandria database"}, "values": {"sites": {"K1": {"Vzz_1e21_V_per_m2": 1.01, "asymmetry": 0.83, "isotope": "39K", "quadrupole_coupling_size_MHz": 1.47, "highest_NQR_line_MHz": 0.816}, "K2": {"Vzz_1e21_V_per_m2": 1.02, "asymmetry": 0.47, "isotope": "39K", "quadrupole_coupling_size_MHz": 1.48, "highest_NQR_line_MHz": 0.77}, "Li": {"Vzz_1e21_V_per_m2": 0.108, "asymmetry": 0.28, "isotope": "7Li", "quadrupole_coupling_size_MHz": 0.104, "highest_NQR_line_MHz": 0.053}, "Pb": {"Vzz_1e21_V_per_m2": -11.2, "asymmetry": 0.4}, "Br1": {"Vzz_1e21_V_per_m2": -7.25, "asymmetry": 0.75, "Vzz_axis": "along c", "isotope": "79Br", "quadrupole_coupling_size_MHz": 54.1, "highest_NQR_line_MHz": 29.5}, "Br2": {"Vzz_1e21_V_per_m2": -12.1, "asymmetry": 0.28, "Vzz_axis": "at 88° to its shortest bond (to Pb)", "isotope": "79Br", "quadrupole_coupling_size_MHz": 90.0, "highest_NQR_line_MHz": 45.6}, "Br3": {"Vzz_1e21_V_per_m2": -7.32, "asymmetry": 0.04, "Vzz_axis": "towards a neighbouring Li", "isotope": "79Br", "quadrupole_coupling_size_MHz": 54.7, "highest_NQR_line_MHz": 27.3}, "Br4": {"Vzz_1e21_V_per_m2": 11.0, "asymmetry": 0.23, "Vzz_axis": "along b (towards a neighbouring Pb)", "isotope": "79Br", "quadrupole_coupling_size_MHz": 82.3, "highest_NQR_line_MHz": 41.5}, "Br5": {"Vzz_1e21_V_per_m2": 1.21, "asymmetry": 0.59, "Vzz_axis": "at 40° to its shortest bond (to Li)", "isotope": "79Br", "quadrupole_coupling_size_MHz": 9.04, "highest_NQR_line_MHz": 4.77}}}, "ground_state": {"method": "r²SCAN+rVV10", "program": "dft", "energy_above_hull_meV_per_atom": 9, "magnetic_order": "none"}, "notes_on_the_results": {"notes": ["By Löwdin's projections, Br2's p orbital along the axis of Vzz holds 1.93 electrons, and the two across it 1.79 each on average; Br3's p orbital along the axis of Vzz holds 1.91 electrons, and the two across it 1.81 each on average; Br4's p orbital along the axis of Vzz holds 1.76 electrons, and the two across it 1.92 each on average. These counts move charge from anions to cations, so they compare only between sites with like neighbours, and to about 0.03 electron. In our tests an imbalance of under 0.2 electron followed the gradient poorly.", "Where the asymmetry is near 1, Vzz's sign and axis say little.", "The remaining notes are on the crystal's structure and ground state.", "The crystal's relaxation moved far from the starting structure."]}, "run_times": {"this_property": ["r²SCAN+rVV10 single point with electric field gradients (18 atoms, 80 k-points): 14 s on 16 vCPUs (Intel Xeon).", "r²SCAN+rVV10 single point (18 atoms, 80 k-points): 11 s on 16 vCPUs (AMD EPYC).", "Together these used 6.7 vCPU-minutes."]}}